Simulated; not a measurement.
{"formula": "(N2H6)Br2·2H2O", "space_group": "P2_1/c", "property": "effective masses", "method": {"name": "r²SCAN+rVV10 without spin–orbit coupling or phonons, as the bare bands' conductivity masses, averaged over each edge's carriers at 300 K", "program": "The DFT code and BoltzTraP2 26.3.1"}, "notes": ["A carrier's mass is the harmonic mean over directions.", "The distance to the next band is the least at one k-point, among the states within 0.1 eV of the edge.", "Coordinates of k are in the reciprocal axes of the conventional cell.", "The remaining notes are on the crystal's structure and ground state.", "In a crystal of molecules, the gap in r²SCAN+rVV10 was typically 35 to 45% narrower than by G₀W₀ in our tests."], "caution": "Some of these results are doubtful; see the notes after them.", "values": {"electron_mass_mₑ": 0.54, "electron_masses_by_direction_mₑ": {"at 6° from [10−1]": 1.4, "across that direction": 0.41}, "electron_density_of_states_mass_mₑ": 0.66, "effective_density_of_conduction_states_at_300_K_per_cm3": 1.3e+19, "conduction_bottom_at": "Γ", "distance_to_the_next_conduction_band_eV": 1.42, "hole_mass_mₑ": 9.7, "hole_masses_by_direction_mₑ": {"along b": 6.2, "at 6° from c": 11, "at 6° from the normal to the bc plane": 18}, "hole_density_of_states_mass_mₑ": 12, "effective_density_of_valence_states_at_300_K_per_cm3": 1.1e+21, "valence_top_at": "near k = (0.26, 0, −0.08)", "distance_to_the_next_valence_band_eV": 0.0}, "structure": {"cell": {"a": 6.586, "b": 6.984, "c": 7.879, "beta": 115.57}, "sites": [["N", "4e", 0.0649, 0.0204, 0.4482], ["H", "4e", 0.0429, 0.5791, 0.184], ["H", "4e", 0.1395, 0.6062, 0.9291], ["H", "4e", 0.1868, 0.1224, 0.5248], ["H", "4e", 0.2616, 0.5889, 0.4852], ["H", "4e", 0.3734, 0.6945, 0.3726], ["O", "4e", 0.2297, 0.6803, 0.381], ["Br", "4e", 0.3362, 0.1292, 0.2121]], "relaxed_in": "r²SCAN+rVV10", "starting_structure": "a calculated one from the Materials Project"}, "ground_state": {"method": "r²SCAN+rVV10", "program": "dft", "energy_above_hull_meV_per_atom": 87, "magnetic_order": "none"}, "notes_on_the_results": {"notes": ["The valence band comes within 0.02 eV of its top at Γ too.", "The remaining notes are on the crystal's structure and ground state.", "Learned potentials relaxed some other structures of this formula and put them higher, and DFT didn't calculate them, so one may still be lower."], "on_the_method": {"known_error": "We have no test on crystals of molecules or on bands as narrow as its holes', whose masses depend strongly on the functional, and whose real carriers often hop as small polarons."}}, "run_times": {"this_property": ["r²SCAN+rVV10 single point with band energies, 7 runs (32 atoms, 36 k-points): from 4 s (bands at 1 k-point) to 18 s (bands at 320 k-points) on 16 vCPUs (AMD EPYC), summing to 89 s.", "BoltzTraP2, band interpolation and Boltzmann transport (32 atoms, 9 bands, 647 irreducible k-points): 22 s on 4 vCPUs (AMD EPYC).", "Together these used 25 vCPU-minutes."]}}